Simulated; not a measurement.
{"formula": "Sc2Fe3Ga4", "space_group": "Fmmm", "property": "Bader charges", "method": {"name": "r²SCAN, with Bader's analysis of the density", "program": "our DFT code", "known_error": "In our tests on over 100 crystals, our DFT code's and VASP's mean charges of an element differed by 0.01 e in the median, and by about 0.3 e at most, in perchlorates, where our DFT code's match a calculation with all the electrons."}, "notes": ["Sites are numbered by element in the order of the structure's list, and are given only where an element's atoms differ by 0.05 e or more.", "A Bader charge is not an oxidation state: in a salt it's usually smaller, and in an alloy it also counts how the atoms share the space.", "Our own script averages the atoms' charges, and gives any maximum of the density on a bond between two like atoms of a non-metal or metalloid to those atoms.", "Electrons between the atoms, as in an electride, count as an atom's unless the density has a maximum there.", "The remaining notes are on the crystal's structure and ground state.", "r²SCAN puts the magnetic metals Cr, Fe and Co too low in energy beside many of their compounds, so one that has been made can seem unstable, most of all where that element is among its competing phases.", "r²SCAN can give a metal moments that are too large, or that the real one lacks, and can choose the wrong order."], "structure": {"cell": {"a": 5.084, "b": 8.693, "c": 12.535}, "sites": [["Sc", "8i", 0, 0, 0.3773], ["Fe", "4a", 0, 0, 0], ["Fe", "8e", 0.25, 0.25, 0], ["Ga", "16m", 0, 0.1684, 0.1657]], "relaxed_in": "r²SCAN", "starting_structure": "a calculated one from the Alexandria database"}, "values": {"mean_charges_e": {"Sc": 1.49, "Fe": -0.41, "Ga": -0.44}, "charges_of_unlike_sites_e": {"Fe1": -0.35, "Fe2": -0.44}, "mean_basin_volumes_Å3": {"Sc": 11.4, "Fe": 14.5, "Ga": 18.1}}, "ground_state": {"method": "r²SCAN", "program": "our DFT code", "energy_above_hull_meV_per_atom": 61, "magnetic_order": "ferromagnetic"}, "run_times": {"this_property": ["Our DFT code, r²SCAN single point with Bader charges (9 atoms, 672 k-points, spin-polarised): 31 s on 16 vCPUs (AMD EPYC)."]}}